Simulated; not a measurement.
{"formula": "C15H15AsMoO3Si", "space_group": "P-1", "property": "Bader charges", "method": {"name": "r²SCAN+rVV10, with Bader's analysis of the density", "program": "our DFT code", "known_error": "In our tests on over 100 crystals, our DFT code's and VASP's mean charges of an element differed by 0.01 e in the median, and by about 0.3 e at most, in perchlorates, where our DFT code's match a calculation with all the electrons."}, "notes": ["Sites are numbered by element in the order of the structure's list, and are given only where an element's atoms differ by 0.05 e or more.", "A Bader charge is not an oxidation state: in a salt it's usually smaller, and in an alloy it also counts how the atoms share the space.", "Our own script averages the atoms' charges, and gives any maximum of the density on a bond between two like atoms of a non-metal or metalloid to those atoms.", "The remaining notes are on the crystal's structure and ground state.", "In a crystal of molecules, the gap in r²SCAN+rVV10 was typically 35 to 45% narrower than by G₀W₀ in our tests."], "values": {"mean_charges_e": {"Mo": 1.3, "H": 0.05, "Si": 2.93, "C": -0.13, "As": 0.74, "O": -1.23}, "charges_of_unlike_sites_e": {"H1": 0.03, "H2": 0.02, "H3": 0.03, "H4": 0.04, "H5": 0.07, "H6": 0.07, "H7": 0.04, "H8": 0.08, "H9": 0.07, "H10": 0.09, "H11": 0.08, "H12": 0.02, "H13": 0.03, "H14": 0.02, "H15": 0.03, "C1": -0.8, "C2": 0.83, "C3": 0.78, "C4": 0.8, "C5": -0.02, "C6": -0.01, "C7": -0.44, "C8": -0.81, "C9": -1.15, "C10": -0.02, "C11": -0.07, "C12": -0.03, "C13": -0.15, "C14": -0.11, "C15": -0.79}, "mean_basin_volumes_Å3": {"Mo": 14.3, "H": 6.8, "Si": 4.5, "C": 11.9, "As": 25.6, "O": 19.8}}, "structure": {"cell": {"a": 6.896, "b": 10.624, "c": 11.286, "alpha": 70.33, "beta": 87.66, "gamma": 83.22}, "sites": [["Mo", "2i", 0.0204, 0.1743, 0.2726], ["H", "2i", 0.0686, 0.4609, 0.7273], ["H", "2i", 0.0684, 0.6119, 0.1358], ["H", "2i", 0.0638, 0.6751, 0.2625], ["H", "2i", 0.1523, 0.3632, 0.5241], ["H", "2i", 0.1972, 0.2111, 0.9034], ["H", "2i", 0.2262, 0.9806, 0.8978], ["H", "2i", 0.2756, 0.5042, 0.5106], ["H", "2i", 0.3068, 0.7867, 0.0914], ["H", "2i", 0.3548, 0.8235, 0.2927], ["H", "2i", 0.3578, 0.1728, 0.4497], ["H", "2i", 0.365, 0.9634, 0.4132], ["H", "2i", 0.4107, 0.3477, 0.5263], ["H", "2i", 0.3592, 0.5364, 0.7274], ["H", "2i", 0.4652, 0.374, 0.7358], ["H", "2i", 0.4902, 0.4337, 0.8629], ["Si", "2i", 0.2848, 0.4632, 0.3089], ["C", "2i", 0.0666, 0.5833, 0.2384], ["C", "2i", 0.1135, 0.9897, 0.6733], ["C", "2i", 0.1256, 0.7699, 0.6002], ["C", "2i", 0.1942, 0.7388, 0.8453], ["C", "2i", 0.2315, 0.1264, 0.9887], ["C", "2i", 0.2478, -0.0023, 0.9854], ["C", "2i", 0.263, 0.1515, 0.1015], ["C", "2i", 0.2804, 0.4142, 0.4838], ["C", "2i", 0.2844, 0.3077, 0.2636], ["C", "2i", 0.2934, 0.8877, 0.0955], ["C", "2i", 0.3091, 0.0395, 0.2136], ["C", "2i", 0.3218, 0.9077, 0.2069], ["C", "2i", 0.3347, 0.0551, 0.3338], ["C", "2i", 0.3329, 0.1782, 0.3537], ["C", "2i", 0.4865, 0.4625, 0.7604], ["As", "2i", 0.2289, 0.3367, 0.0944], ["O", "2i", 0.1925, 0.0857, 0.6474], ["O", "2i", 0.2149, 0.7387, 0.5225], ["O", "2i", 0.3136, 0.6865, 0.921]], "relaxed_in": "r²SCAN+rVV10", "starting_structure": "a measured one from the Crystallography Open Database"}, "ground_state": {"method": "r²SCAN+rVV10", "program": "our DFT code", "energy_above_hull_meV_per_atom": 317, "magnetic_order": "none"}, "notes_on_the_results": {"notes": ["The remaining notes are on the crystal's structure and ground state.", "Its volume ends 5% smaller than in the measured structure from which it began. The calculation leaves out thermal and zero-point expansion."]}, "run_times": {"this_property": ["Our DFT code, r²SCAN+rVV10 single point with Bader charges (72 atoms, 60 k-points): 97 s on 16 vCPUs (Intel Xeon)."]}}